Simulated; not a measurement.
{"formula": "LiPH2Se2", "space_group": "C2/m", "property": "refractive index and optical absorption", "method": {"name": "r²SCAN+rVV10 by independent particles, moved to HSE06's gap, without excitons, local fields, phonons or spin–orbit coupling", "program": "dft", "known_error": "In our tests on 54 crystals with direct gaps over 1.2 eV, it missed the refractive index measured below the gap by 3% on average, while Abbe numbers were about a quarter too high, and absorption near the edge was often only half the measured."}, "notes": ["Local fields would lower the index and the absorption most for light polarised perpendicular to its layers. In our tests on four layered semiconductors, that index less the one within the layers was 0.2 to 0.6 too high, so a large birefringence may be half the real one, and a small one many times too small or of the wrong sign.", "The onsets share the error of HSE06's gap. In our tests on 150 semiconductors to which it gave 1 to 4 eV, HSE06 missed the measured gap by 0.3 eV on average, and was up to about 1 eV too narrow in ionic ones.", "Coordinates of k are in the reciprocal axes of the conventional cell.", "The remaining notes are on the crystal's structure and ground state.", "The gap in r²SCAN+rVV10 is typically 20 to 30% too narrow, by our tests."], "structure": {"cell": {"a": 10.231, "b": 6.909, "c": 6.557, "beta": 110.07}, "sites": [["Li", "4g", 0, 0.2434, 0], ["P", "4i", 0.2998, 0, 0.2688], ["H", "8j", 0.1229, 0.3399, 0.6177], ["Se", "4i", 0.1016, 0, 0.3223], ["Se", "4i", 0.2993, 0, 0.9378]], "relaxed_in": "r²SCAN+rVV10", "starting_structure": "a calculated one, made by putting other elements into a structure from the Materials Project or the Crystallography Open Database and relaxing it with the learned potential PET-OMat"}, "values": {"refractive_index_at_long_wavelengths": 2.14, "electronic_permittivity": 4.56, "refractive_index_at_589_nm": 2.23, "refractive_index_at_589_nm_by_polarisation": {"along b": 2.06, "at 51° from a": 2.11, "at 31° from c": 2.5}, "birefringence_at_long_wavelengths": 0.38, "birefringence_at_589_nm": 0.435, "abbe_number": null, "onset_of_direct_absorption_at_1_per_μm_eV": 3.19, "onset_above_band_gap_eV": 0.73, "onset_of_direct_absorption_at_10_per_μm_eV": 4.02, "direct_absorption_at_589_nm_per_μm": 0, "efficiency_of_an_ideal_solar_cell_0.5_μm_thick_by_direct_absorption_percent": 5.1}, "ground_state": {"method": "r²SCAN+rVV10", "program": "dft", "energy_above_hull_meV_per_atom": 8, "magnetic_order": "none"}, "notes_on_the_results": {"notes": ["Every transition is moved up by 0.64 eV, which makes the least direct gap 2.46 eV, as in HSE06. That is also its band gap.", "The transition across r²SCAN+rVV10's least direct gap, at the zone-boundary point k = (1, 0, −0.5), is weak: its Kane energy 2|p|²/m is 0.22 eV, as a mean over polarisations. The first transition at that point whose mean Kane energy is 1 eV or more lies 1.40 eV higher.", "Direct absorption that is under 1 per μm, but can still matter in a thick piece, begins at the least direct gap of 2.46 eV.", "Some polarisation reaches 1 per μm at 2.55 eV, and at 3.37 eV all of them do, a spread of 0.82 eV. The first polarisation lies along b and the last perpendicular to the bc plane, 90° apart. In between, the strongest absorption falls back to 0.98 per μm, at 3.02 eV.", "Up to 9 eV, the mean ε₂, smoothed by 0.1 eV, has peaks of 5.5 at 5.9 eV and 7.1 at 8.3 eV.", "The mean index rises by 0.0855 from 656 to 486 nm, for an Abbe number of 14.4, which doesn't count, since the crystal absorbs at or near those wavelengths.", "Sunlight (AM1.5G) offers 6.7 mA/cm² above the band gap of 2.46 eV, of which a film 500 nm thick on a mirror, with no reflection at its front, absorbs 2.6. With only the radiative loss of a perfect absorber with that gap, a film's efficiency would be 5.1%."]}, "run_times": {"this_property": ["HSE06 single point with band energies (12 atoms, 48 k-points, bands at 3 k-points): 12 s on 16 vCPUs (AMD EPYC).", "r²SCAN+rVV10 single point with independent-particle optics (12 atoms, 72 k-points, 86 bands, k·p interpolation between the k-points): 41 s on 4 vCPUs (Intel Xeon).", "r²SCAN+rVV10 single point with independent-particle optics (12 atoms, 72 k-points, 1 k-point for the optics, 19 empty bands): 31 s on 4 vCPUs (AMD EPYC).", "Together these used 8.0 vCPU-minutes."]}}